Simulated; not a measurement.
{"formula": "La2MnGaO6", "space_group": "P2_1/c", "property": "surface energy and band edges", "of": {"face": "(0 1 0)", "termination": "2 O, with La at 1.07 Å beneath it as cut"}, "method": {"name": "r²SCAN+U (U = 1.7 eV on Mn) on a slab, with HSE06 for the band edges that are marked so", "program": "dft", "known_error": "Magnets with a gap are untested, and on ten faces of other crystals ionisation energies were on average 0.8 eV too low in r²SCAN and 0.4 eV off in HSE06, and up to 1.7 and 1.1 too low. No slab in those tests had a U."}, "notes": ["The slab was started in the crystal's magnetic order, and no other was tried at the face.", "The band edges are the crystal's own, and leave out the face's states in the gap.", "The moments are sizes, for each element's outermost atoms, however deep those lie. Each is within a sphere whose radius is about 0.4 of its atom's shortest bond, so a change in that bond at the face changes the value by that alone.", "The cut breaks 18.1 La–O (2.57 to 2.97 Å), 4.5 Ga–O (2.01 Å) and 4.5 Mn–O (1.94 Å) bonds per nm², for the two new faces together.", "The slab is bare and stoichiometric. A learned potential (PET-OMat) chose its cut and starting positions, from which r²SCAN+U relaxed it, with its middle held. A reconstruction may have been missed.", "The remaining notes are on the crystal's structure and ground state.", "In our tests on oxides, the gap in r²SCAN with a U missed measured ones by 0.5 eV on average, and was about as often too wide as too narrow.", "r²SCAN+U can choose the wrong magnetic order, or give one to a crystal that really has none."], "caution": "Some of these results are doubtful; see the notes after them.", "values": {"surface_energy_J_per_m2": 1.24, "ionisation_energy_eV": 4.81, "electron_affinity_eV": 3.76, "ionisation_energy_hse06_eV": 5.54, "electron_affinity_hse06_eV": 3.09, "gap_at_face_eV": 0.92, "empty_surface_states_below_conduction_bottom_eV": 0.13, "tensile_surface_stress_averaged_over_directions_N_per_m": 2.5, "outer_atoms_move_out_from_slab_middle_A": {"O": -0.24}, "moment_within_spheres_of_topmost_atoms_μB": {"Mn": 3.22}, "their_moment_within_spheres_in_the_crystal_μB": {"Mn": 3.33}}, "structure": {"cell": {"a": 5.471, "b": 5.462, "c": 9.683, "beta": 123.35}, "sites": [["La", "4e", 0.2407, 0.0257, 0.7483], ["Mn", "2a", 0, 0, 0], ["Ga", "2d", 0.5, 0, 0.5], ["O", "4e", 0.1763, 0.2247, 0.4603], ["O", "4e", 0.2319, 0.717, 0.4582], ["O", "4e", 0.3406, 0.0111, 0.2659]], "relaxed_in": "r²SCAN+U (U = 1.7 eV on Mn)", "starting_structure": "a calculated one from the Materials Project", "slab": {"atoms": 60, "thickness_A": 16.4, "surface_cell": {"a": 5.47, "b": 8.09, "gamma": 91.1}}}, "ground_state": {"method": "r²SCAN+U", "program": "dft", "energy_above_hull_meV_per_atom": 15, "magnetic_order": "ferromagnetic"}, "notes_on_the_results": {"notes": ["In HSE06 the crystal and the slab may have their open shells in different states, so its band edges are less sure.", "In the slab's middle, the orbitals that have a U started from the crystal's own filling. Near its faces they went on from a thinner slab's, which had started from that too. The free atoms were slightly shaken. Some or all of the outer Mn ions ended in another filling than the crystal's. The outer ions' other fillings weren't searched, and one may lie lower.", "The remaining notes are on the crystal's structure and ground state.", "The gap depends on the magnetic order: on the k-points of the final runs in r²SCAN+U, an order with opposed spins at +1.0 meV per Mn has a gap about 0.4 eV wider than the given order's."]}, "run_times": {"this_property": ["The learned potential PET-OMat, first guess at the structure, which DFT may not use (20 atoms): 11 s on 4 vCPUs (AMD EPYC).", "The learned potential PET-OMat, screening and relaxations of candidate slabs, 3 runs (at most 96 atoms): from 76 s (1 face) to 4.2 min (14 faces) on 16 vCPUs, summing to 7.4 min.", "r²SCAN+U relaxation in a fixed cell, 7 runs (spin-polarised): from 30 s (20 atoms, 54 k-points, 5 steps) to 3.9 min (80 atoms, 6 k-points, cell with vacuum, 8 steps) on 16 vCPUs (AMD EPYC), summing to 10 min.", "r²SCAN+U single point (20 atoms, 54 k-points, spin-polarised): 49 s on 4 vCPUs (AMD EPYC).", "r²SCAN+U single point, 7 runs (spin-polarised): from 10 s (20 atoms, 60 k-points) to 82 s (80 atoms, 6 k-points, cell with vacuum) on 16 vCPUs, summing to 4.6 min.", "r²SCAN+U single point with band energies (60 atoms, 12 k-points, bands at 29 k-points, spin-polarised, cell with vacuum): 3.8 min on 16 vCPUs (AMD EPYC).", "r²SCAN+U single point with band energies (20 atoms, 32 k-points, bands at 1 k-point, spin-polarised): 25 s on 4 vCPUs (AMD EPYC).", "HSE06 single point with band energies (20 atoms, 32 k-points, bands at 1 k-point, spin-polarised): 63 s on 16 vCPUs (AMD EPYC).", "HSE06 single point (40 atoms, 6 k-points, spin-polarised, cell with vacuum): 49 min on 16 vCPUs (AMD EPYC).", "Together these used 20 vCPU-hours.", "These runs were for 3 cuts of its faces together."]}}